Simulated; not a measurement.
{"step": "AlHCl* → AlH* + Cl*", "face": "γ-TiAl(110)", "about": "Part of a network of reactions for the thermal atomic layer deposition of TiAl on itself. The slab was cut from the crystal at rev-vdW-DF2's lattice (a = 2.808, c = 4.064 Å), and is 8.4 Å thick, with its lowest 57% of atoms held and Al outermost. Its indices are those of the usual four-atom cell, whose a is √2 times that one. In rev-vdW-DF2 it had the lowest surface energy, by only 1 to 3%, of 8 endings of 5 low-index faces that aren't polar, each in its smallest cell, at chemical potentials midway between those of the film's equilibria with its two neighbouring solids. In rev-vdW-DF2's tests of this slab with Cl, CO and an adatom, a finer k-mesh than the energies' moved an energy of adsorption by up to 0.02 eV (1.3%), a wider cell (where the site was the same) by 0.02 eV (1.4%), and more held layers by 0.09 eV (6.0%), where the percentages are of those energies' mean size. The film is taken to be this form of the crystal, though it may grow in another, or be amorphous. The clean slab has no moment in rev-vdW-DF2, but r²SCAN+rVV10 has a magnetic state that is 5 meV an atom lower, which isn't used.", "method": "Plane-wave PAW DFT in our DFT code. rev-vdW-DF2 made the structures and vibrations, from starts that learned potentials proposed, and r²SCAN+rVV10, optB88-vdW and RPBE are single points on those structures. optB88-vdW is close kin to rev-vdW-DF2, so their agreement shows little, and RPBE has no dispersion, so it binds large fragments too weakly. A star marks what is adsorbed. Each fragment is alone in its cell on a clean face, where a film that grows is crowded and rough. Energies are electronic, with no zero-point energy unless they say so. The slab is Al48Ti36, with its lowest 48 atoms held, in a cell of 1.37 nm² by 25 Å, with a dipole correction. Its k-mesh is 2×2 shifted for structures and 3×3 for energies, which are extrapolated from a Gaussian smearing of 0.2 eV. Each energy had a search for lower electronic states. rev-vdW-DF2's also tested for a magnet, and the other methods have spin only where it found one. Wavenumbers are with the slab held still, so by the reduced mass the stretch of a bond to one of its atoms is too low, by up to about half where that atom is much the lighter. Reactants and products are each at their lowest found, and apart, from runs that aren't among those timed here. Atoms count as bonded within 1.22 times the sum of their covalent radii plus 0.1 Å, and hollows of different stacking aren't told apart.", "search": "The learned potential PET-MAD began 18 scans and 40 guesses with the bonds half made, and refined the lowest, which it also tried at 24 other places. Another learned potential climbed from 32 copies of the lowest tops. DFT tried 1 of the lowest paths, and a lower one may exist. Moves between sites and conformers are taken to be faster than the step. One calculator jumped between all these structures, which is the likely cause of any warning on its trajectory's energy.", "known_errors": ["Against 15 barriers of small molecules on Ru, Rh, Ir and NiAl, derived from measurements (three are those of functionals that match molecular beams, one of them RPBE), the mean absolute error was 0.41 eV (46% of the mean size) in rev-vdW-DF2, 0.50 (55%) in r²SCAN+rVV10, 0.35 (39%) in optB88-vdW and 0.16 (18%) in RPBE. On average rev-vdW-DF2 put the 7 from the gas 0.56 eV (77%) too low, the 5 splittings on the surface 0.29 eV (31%) too low and the 3 recombinations 0.28 eV (22%) too high. In rev-vdW-DF2, 29 differences between them of over 0.2 eV (0.87 on average) were 58% off, and 86% had the right sign. So rev-vdW-DF2 missed our pass mark (0.2 eV and 25%, with differences under 50% off and 85% right in sign). RPBE met it. Trends between faces are barely tested. No measured case had a halogen, a precursor or a large ligand, or was on Mo or a silicide.", "In all 26 whole reactions that were checked against tabulated enthalpies (of metal halides, carbonyls and RuO₄), all four methods put the way from the gaseous precursor to the film too far uphill, by a mean 1.6 to 1.9 eV a molecule (47% to 57% of the mean size). Their spread doesn't show this error, and how it's shared among the steps is unknown.", "A random 162 steps were searched again on PET-MAD alone, about three times as hard and from another seed. In rev-vdW-DF2 its top was over 0.1 eV lower (about 14% of a typical barrier) in 24, and that much higher in 11. Only 10 of the lower ones were converged saddles that lead to the products, and those were at most 0.5 eV lower.", "As a test of the program alone, VASP made r²SCAN+rVV10 single points on the same structures for 1099 steps of smaller fragments without spin. Its barriers differed from our DFT code's by a mean 0.004 eV (0.6% of their mean size), and by at most 0.03."], "outcome": "The top is a saddle that was converged on DFT's forces, with a negative curvature along its mode. DFT relaxations from its two sides gave the structures before and after it. Those could stop at 0.05 eV/Å, so either may be a shelf and no true minimum.", "top_above_the_reactants_eV": {"rev-vdW-DF2": 0.25, "r²SCAN+rVV10": 0.34, "optB88-vdW": 0.25, "RPBE": 0.33, "range": "0.09 eV, 31% of their mean size (0.09 eV without RPBE)"}, "reaction_energy_eV": {"rev-vdW-DF2": 0.17, "r²SCAN+rVV10": 0.25, "optB88-vdW": 0.18, "RPBE": 0.27, "range": "0.10 eV, 46% of their mean size (0.08 eV without RPBE)", "signs": "agree"}, "rates": {"about": "By transition-state theory, at kT/h over the highest in free energy of the top and the two sides, with no tunnelling, diffusion or count of equivalent paths. Where two fragments meet, a constant is per site, and is to be multiplied by both coverages. The adsorbate's atoms vibrate harmonically on a rigid slab, with imaginary modes and those under 50 cm⁻¹ raised to that, which understates the entropy of what is loosely bound.", "°C": [200, 300, 400], "forward": {"rev-vdW-DF2_zero_point_change_to_the_top_eV": -0.03, "rev-vdW-DF2_prefactor_over_the_top_at_300_°C_per_s": "4.3e+12", "log10_rate_constant_per_s": {"rev-vdW-DF2": [10.3, 10.7, 11.1], "r²SCAN+rVV10": [9.3, 9.9, 10.3], "optB88-vdW": [10.3, 10.8, 11.1], "RPBE": [9.4, 10.0, 10.4], "range": [1.0, 0.9, 0.8], "range_without_RPBE": [1.0, 0.9, 0.8]}}, "backward": {"rev-vdW-DF2_zero_point_change_to_the_top_eV": 0.0, "rev-vdW-DF2_prefactor_over_the_top_at_300_°C_per_s": "2.4e+12", "log10_rate_constant_per_s": {"rev-vdW-DF2": [11.6, 11.7, 11.8], "r²SCAN+rVV10": [11.4, 11.6, 11.7], "optB88-vdW": [11.7, 11.9, 11.9], "RPBE": [11.7, 11.8, 11.9], "range": [0.3, 0.3, 0.2], "range_without_RPBE": [0.3, 0.3, 0.2]}}}, "in_rev-vdW-DF2": {"apart": {"AlHCl*": "Al to 4 Al and 1 Ti; H to 1 Al", "AlH*": "Al to 4 Al and 1 Ti", "Cl*": "Cl to 2 Al"}, "along_the_path": {"before": {"eV_against_the_top_on_the_structures_mesh": -0.17, "parting_Al1–Cl2_Å": 2.41, "bonded": "Al to 4 Al and 1 Ti; Cl to 1 Al"}, "top": {"eV_against_the_top_on_the_structures_mesh": 0.0, "parting_Al1–Cl2_Å": 3.4, "bonded": "Al to 4 Al and 1 Ti; Cl to 1 Al"}, "after": {"eV_against_the_top_on_the_structures_mesh": -0.08, "parting_Al1–Cl2_Å": 3.79, "bonded": "Al to 4 Al and 1 Ti; Cl to 2 Al"}}, "at_the_top": {"bonds_to_the_slab_Å": {"Al1–Ti(s)": [2.58], "Al1–Al(s)": [2.75, 2.77, 2.92, 2.94], "Cl2–Al(s)": [2.25]}, "own_bonds_Å": {"Al1–H3": 1.59}, "bader_charge_e": -0.98, "bader_charges_e": {"Al1": 0.54, "Cl2": -0.83, "H3": -0.68}, "work_function_eV": {"clean": 4.29, "with_it": 4.7}, "d_band_centre_of_the_bonded_atoms_when_clean_eV": 1.13, "largest_move_of_a_slab_atom_Å": 0.21, "wavenumbers_cm-1": "51i 56 89 196 251 269 370 424 1859", "structure_Å": "Al1 0.00 0.00 1.22; Cl2 -2.09 -2.49 2.22; H3 0.08 0.18 2.80; Ti(s) -0.07 -0.26 -1.34; Al(s) 2.17 1.15 -0.02; Al(s) -2.20 1.16 -0.01; Al(s) 2.08 -1.64 -0.01; Al(s) -2.20 -1.63 0.14"}}, "run_times": ["a search for a fragment's poses with the learned potential PET-MAD (87 atoms): 218 s on 16 vCPUs (Intel Xeon).", "a search for a step's saddles with the learned potential PET-MAD (87 atoms): 575 s on 16 vCPUs (Intel Xeon).", "rev-vdW-DF2 search for a saddle and its ends in our DFT code, with the learned potential PET-MAD choosing the steps (87 atoms): 352 s on 16 vCPUs (AMD EPYC).", "rev-vdW-DF2 relaxation of a slab in our DFT code (84 atoms): 24 s on 16 vCPUs (AMD EPYC).", "rev-vdW-DF2 single point on a slab in our DFT code, with a search for lower electronic states, 3 runs (84 to 87 atoms): 22 to 263 s each on 16 vCPUs (AMD EPYC).", "r²SCAN+rVV10 single point on a slab in our DFT code, with a search for lower electronic states, 2 runs (84 to 87 atoms): 85 to 199 s each on 16 vCPUs (AMD EPYC, Intel Xeon).", "optB88-vdW single point on a slab in our DFT code, with a search for lower electronic states, 2 runs (84 to 87 atoms): 35 to 46 s each on 16 vCPUs (AMD EPYC).", "RPBE single point on a slab in our DFT code, with a search for lower electronic states, 2 runs (84 to 87 atoms): 26 to 32 s each on 16 vCPUs (AMD EPYC).", "searches for saddles and their ends with a learned potential, and not DFT (87 atoms): 20 s on one shared H100.", "rev-vdW-DF2 force constants of an adsorbate by finite differences in our DFT code (87 atoms): 188 s on 16 vCPUs (AMD EPYC)."]}